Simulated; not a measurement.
{"formula": "Mg8Sb", "space_group": "I4/mmm", "property": "plasma frequency and Fermi velocity", "method": {"name": "r²SCAN", "program": "The DFT code and BoltzTraP2 26.3.1", "known_error": "In our tests on 28 metals, its plasma frequencies missed the measured ones by 13% in the median and were mostly too high, most of all in the magnets Fe and FeSn, at 1.7 and 2.6 times the measured."}, "notes": ["BoltzTraP2 interpolated the bands from 692 irreducible k-points. The sums over the Fermi surface are at 300 K, without spin–orbit coupling. The plasma frequency is Drude's, unscreened. All electrons are taken to have one mean free path λ, which isn't calculated. Correlations that make electrons heavier are left out."], "structure": {"cell": {"a": 9.707, "c": 4.344}, "sites": [["Mg", "8h", 0.332, 0.332, 0], ["Mg", "8i", 0.335, 0, 0], ["Sb", "2a", 0, 0, 0]], "relaxed_in": "r²SCAN", "starting_structure": "a calculated one from the Alexandria database"}, "values": {"plasma_frequency_eV": 6.12, "rms_fermi_velocity_1e5_m_per_s": 9.1, "resistivity_times_mean_free_path_1e-16_ohm_m2": 12.8, "lowest_plasma_frequency_eV": 5.89, "highest_plasma_frequency_eV": 6.56, "resistivity_times_mean_free_path_along_best_axis_1e-16_ohm_m2": 11.0, "resistivity_times_mean_free_path_along_worst_axis_1e-16_ohm_m2": 13.9}, "ground_state": {"method": "r²SCAN", "program": "dft", "energy_above_hull_meV_per_atom": 90, "magnetic_order": "none"}, "notes_on_the_results": {"notes": ["The plasma frequency is 5.89 eV in the ab plane and 6.56 along c, with a root mean square of 6.12. On their own k-mesh, these sums have 0.39 states per eV and atom at the Fermi level.", "The resistivity times λ is 13.9 × 10⁻¹⁶ Ω m² in the ab plane and 11.0 along c, with a harmonic mean of 12.8."]}, "run_times": {"this_property": ["r²SCAN single point with band energies (9 atoms, 320 k-points, bands at 48 k-points): 14 s on 4 vCPUs (AMD EPYC).", "r²SCAN single point with band energies, 6 runs (9 atoms, 320 k-points): from 6 s (bands at 110 k-points) to 12 s (bands at 692 k-points) on 16 vCPUs (AMD EPYC), summing to 59 s.", "BoltzTraP2, band interpolation and Boltzmann transport, 4 runs (9 atoms, 6 bands): from 10 s (48 irreducible k-points) to 14 s (692 irreducible k-points) on 4 vCPUs, summing to 49 s.", "Together these used 20 vCPU-minutes."]}}